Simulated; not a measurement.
{"formula": "CsAuSeS2", "space_group": "C2/c", "property": "band gap", "method": {"name": "HSE06, without phonons or spin–orbit coupling, but for the values that name the coupling", "program": "dft", "known_error": "In our tests on 150 semiconductors to which it gave 1 to 4 eV, HSE06 missed the measured gap by 0.3 eV on average, and was up to about 1 eV too narrow in ionic ones."}, "notes": ["HSE06's band edges were sought on its k-mesh, at points where the ground state's bands lie at or near their edges, and where its own levels pointed to a narrower gap. So a place that symmetry doesn't fix is usually taken from those bands, and is only rough.", "The change that spin–orbit coupling makes to the gap is from HSE06 made self-consistent with it.", "Coordinates of k are in the reciprocal axes of the conventional cell."], "values": {"band_gap_eV": 2.47, "gap_type": "indirect", "valence_top_at": "near k = (0.56, 0, −0.57)", "conduction_bottom_at": "zone-boundary point k = (0, 1, 0)", "least_direct_gap_eV": 2.72, "least_direct_gap_at": "zone-boundary point k = (0, 1, 0)", "band_gap_with_spin_orbit_eV": 2.44, "least_direct_gap_with_spin_orbit_eV": 2.71}, "structure": {"cell": {"a": 6.321, "b": 13.432, "c": 7.375, "beta": 111.91}, "sites": [["Cs", "4e", 0, 0.1401, 0.25], ["Au", "4e", 0, 0.4181, 0.25], ["Se", "4e", 0, 0.8049, 0.25], ["S", "8f", 0.2222, 0.4077, 0.0655]], "relaxed_in": "r²SCAN+rVV10", "starting_structure": "a calculated one, made by putting other elements into a structure from the Materials Project or the Crystallography Open Database and relaxing it with the learned potential PET-OMat"}, "ground_state": {"method": "r²SCAN+rVV10", "program": "dft", "energy_above_hull_meV_per_atom": 7, "band_gap_eV": 1.83, "band_gap_with_spin_orbit_eV": 1.81, "magnetic_order": "none"}, "run_times": {"this_property": ["HSE06 single point with band energies, 2 runs (10 atoms): 16 s (20 k-points, bands at 1 k-point) and 26 s (36 k-points, bands at 7 k-points) on 16 vCPUs (Intel Xeon).", "HSE06+SOC single point with band energies (10 atoms, 20 k-points, bands at 1 k-point): 62 s on 16 vCPUs (Intel Xeon).", "Together these used 28 vCPU-minutes."]}}